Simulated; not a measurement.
{"formula": "Cs2AgInCl6", "space_group": "Fm-3m", "property": "infrared spectrum", "method": {"name": "r²SCAN+rVV10, from the harmonic vibrations at Γ and the Born charges, with the response to a field in r²SCAN", "program": "dft", "known_error": "In our tests of r²SCAN on 200 measured infrared and Raman lines of 41 crystals, half of the frequencies were within 1.6% and nine in ten within 7%, soft ones worst, but no intensity was compared with a measurement."}, "notes": ["By symmetry, the optical modes are A1g + Eg + 2T2g, seen in Raman spectra alone; 4T1u, seen in infrared spectra alone; and T1g + T2u, seen in neither.", "Only a few kinds of bond are examined in naming a mode's motion, so it may also stretch others.", "The lines are at their harmonic, transverse frequencies. Stability away from Γ wasn't calculated. Intensities are areas, averaged over directions and for a mole of the formula as it's written. A relative one has the largest as 100, and is null where symmetry forbids the line. Only the main shares of the kinetic energy are given.", "The remaining notes are on the crystal's structure and ground state.", "r²SCAN+rVV10 puts Cu's and Ag's filled d levels too high, so such a compound's gap is typically 1 to 2 eV too narrow, and can close."], "structure": {"cell": {"a": 10.423}, "sites": [["Cs", "8c", 0.25, 0.25, 0.25], ["Ag", "4a", 0, 0, 0], ["In", "4b", 0.5, 0.5, 0.5], ["Cl", "24e", 0.2576, 0, 0]], "relaxed_in": "r²SCAN+rVV10", "starting_structure": "a measured one from the Crystallography Open Database"}, "values": {"infrared_active_lines": 4, "strongest_line_cm-1": 263, "its_intensity_km_per_mol": 738, "total_intensity_km_per_mol": 1356, "highest_polar_longitudinal_frequency_cm-1": 290, "lines": [{"frequency_cm-1": 46, "symmetry": "T1g", "relative_intensity": null, "raman_active": false, "kinetic_energy": "Cl 100%"}, {"frequency_cm-1": 51, "symmetry": "T2g", "relative_intensity": null, "raman_active": true, "kinetic_energy": "Cs 98%"}, {"frequency_cm-1": 55, "symmetry": "T1u", "relative_intensity": 0, "raman_active": false, "kinetic_energy": "Cs 50%, Ag 35%"}, {"frequency_cm-1": 88, "symmetry": "T1u", "relative_intensity": 55, "raman_active": false, "kinetic_energy": "Cl 51%, Ag 34%"}, {"frequency_cm-1": 96, "symmetry": "T2u", "relative_intensity": null, "raman_active": false, "kinetic_energy": "Cl 100%"}, {"frequency_cm-1": 137, "symmetry": "T2g", "relative_intensity": null, "raman_active": true, "kinetic_energy": "Cl 98%"}, {"frequency_cm-1": 138, "symmetry": "T1u", "relative_intensity": 28, "raman_active": false, "kinetic_energy": "In 51%, Cl 33%, Ag 15%"}, {"frequency_cm-1": 173, "symmetry": "Eg", "relative_intensity": null, "raman_active": true, "kinetic_energy": "Cl 100%", "motion": "stretches In–Cl and Ag–Cl"}, {"frequency_cm-1": 263, "symmetry": "T1u", "relative_intensity": 100, "raman_active": false, "kinetic_energy": "Cl 81%, In 18%", "motion": "stretches In–Cl"}, {"frequency_cm-1": 293, "symmetry": "A1g", "relative_intensity": null, "raman_active": true, "kinetic_energy": "Cl 100%", "motion": "stretches In–Cl and Ag–Cl"}]}, "measured": ["The measured highest Raman-active phonon that isn't an LO mode is 298 cm⁻¹, by Raman spectroscopy (Ivashchenko et al., Chemistry – A European Journal, 2025).", "A measured frequency includes anharmonicity, which a harmonic one leaves out, and a mode that the measurement doesn't see can lie higher."], "ground_state": {"method": "r²SCAN+rVV10", "program": "dft", "energy_above_hull_meV_per_atom": 0, "magnetic_order": "none"}, "notes_on_the_results": {"notes": ["The Born charges, as means over directions and each element's atoms, are 1.33 for Cs, 1.34 for Ag, 3.57 for In and −1.26 for Cl. A line's dipole needn't follow from the mean Born charges, since their principal values run from −1.95 to −0.92 for Cl. A flat surface's strongest phonon polariton, at which the permittivity is −1, lies at 284 cm⁻¹."]}, "run_times": {"this_property": ["r²SCAN+rVV10 finite-difference Γ-point phonons with their ground state (10 atoms, 4×4×4 k-mesh): 26 s on 16 vCPUs (AMD EPYC).", "r²SCAN DFPT permittivity and Born charges with their ground state (10 atoms, 4×4×4 k-mesh, further k-points of its own for the field's response): 37 s on 4 vCPUs (Intel Xeon).", "Together these used 9.4 vCPU-minutes."]}}